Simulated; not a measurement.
{"formula": "Mg30FeNbO32", "space_group": "P4/mmm", "property": "refractive index and optical absorption", "method": {"name": "r²SCAN+U by independent particles, moved to HSE06's gap, without excitons, local fields, phonons or spin–orbit coupling", "program": "dft", "known_error": "We have no test on magnets, and in our tests on 54 other crystals with direct gaps over 1.2 eV, it missed the refractive index measured below the gap by 3% on average."}, "notes": ["In a magnet one shift for all transitions is crude, and those within an ion's own shell, which colour many such crystals, are missing.", "The onsets share the error of HSE06's gap. In our tests on 44 magnetic insulators of 3d metals, HSE06 missed the measured gap, mostly an edge of absorption, by 0.7 eV on average, and was usually too wide.", "The remaining notes are on the crystal's structure and ground state.", "r²SCAN+U can choose the wrong magnetic order, or give one to a crystal that really has none."], "caution": "Some of these results are doubtful; see the notes after them.", "values": {"refractive_index_at_long_wavelengths": 1.74, "electronic_permittivity": 3.03, "refractive_index_at_589_nm": 1.82, "refractive_index_at_589_nm_by_polarisation": {"across c": 1.86, "along c": 1.75}, "birefringence_at_long_wavelengths": 0.013, "birefringence_at_589_nm": 0.14, "abbe_number": null, "onset_of_direct_absorption_at_1_per_μm_eV": 2.17, "onset_above_band_gap_eV": 0.04, "onset_of_direct_absorption_at_10_per_μm_eV": 6.66, "direct_absorption_at_589_nm_per_μm": 0, "efficiency_of_an_ideal_solar_cell_0.5_μm_thick_by_direct_absorption_percent": 3.2}, "structure": {"cell": {"a": 8.452, "c": 8.464}, "sites": [["Mg", "1a", 0, 0, 0], ["Mg", "1c", 0.5, 0.5, 0], ["Mg", "2e", 0, 0.5, 0.5], ["Mg", "2f", 0, 0.5, 0], ["Mg", "4j", 0.2498, 0.2498, 0], ["Mg", "4k", 0.2486, 0.2486, 0.5], ["Mg", "8s", 0.2497, 0, 0.2492], ["Mg", "8t", 0.2479, 0.5, 0.2479], ["Fe", "1b", 0, 0, 0.5], ["Nb", "1d", 0.5, 0.5, 0.5], ["O", "2g", 0, 0, 0.243], ["O", "2h", 0.5, 0.5, 0.2376], ["O", "4i", 0, 0.5, 0.2481], ["O", "4l", 0.2505, 0, 0], ["O", "4m", 0.252, 0, 0.5], ["O", "4n", 0.2486, 0.5, 0], ["O", "4o", 0.2378, 0.5, 0.5], ["O", "8r", 0.25, 0.25, 0.2505]], "relaxed_in": "r²SCAN+U (U = 2.5 eV on Fe)", "starting_structure": "a calculated one from the Alexandria database"}, "ground_state": {"method": "r²SCAN+U", "program": "dft", "energy_above_hull_meV_per_atom": 70, "magnetic_order": "ferrimagnetic", "kind_of_order_is_decided_in_this_method": false}, "notes_on_the_results": {"notes": ["Every transition is moved up by 0.92 eV, which makes the least direct gap 2.17 eV, as in HSE06. The band gap in HSE06 is 2.13 eV, and without phonons nothing is absorbed between the two. The calculated cell is nearly 32 copies of a smaller one, whose bands it folds together, so the least direct gap here may be an indirect gap of that smaller cell.", "The transition across r²SCAN+U's least direct gap, at M in this cell's folded zone, is forbidden or nearly so: its Kane energy 2|p|²/m is under 0.01 eV. No transition at that point up to 3.0 eV higher has a mean Kane energy of 1 eV.", "Some polarisation reaches 1 per μm at 2.17 eV, but from 2.28 to 4.32 eV none does, and only at 5.51 eV do they all. By axis, it is first reached at 2.17 eV across c and 5.51 eV along c. In between, the strongest absorption falls back to 0.00 per μm, at 2.44 eV.", "The mean index doesn't rise from 656 nm to 486, where it is 1.77 and 1.74, so it has no Abbe number.", "Sunlight (AM1.5G) offers 11.9 mA/cm² above the band gap of 2.13 eV, of which a film 500 nm thick on a mirror, with no reflection at its front, absorbs 2.0. With only the radiative loss of a perfect absorber with that gap, a film's efficiency would be 3.2%.", "The order of its spins splits polarisations that the given structure makes alike, so the spread of the onsets is unsure, and the birefringence may owe something to that order.", "A weaker band lies below the main absorption, and the onset at 1 per μm may be either's.", "HSE06 can hold up moments and open a false gap in a compound of a 4d or 5d metal that is really a metal, as many ruthenates and molybdates are.", "The remaining notes are on the crystal's structure and ground state.", "The lowest calculated mixture of competing phases rests on the fitted energy of Fe, with which that metal's compounds are usually off by 0.1 eV for each of its atoms, and seldom by over 0.3. Alloys and other metal-rich compounds of Fe are left out in r²SCAN+U, and one of them might lower the mixture.", "The magnetic order is undecided, since the lowest states are too close to rank with confidence.", "The crystal has moments on Nb, which has no U, and in our tests on such compounds the gap in r²SCAN+U was typically a third of HSE06's."]}, "run_times": {"this_property": ["HSE06 single point with band energies (64 atoms, 8 k-points, bands at 2 k-points, spin-polarised): 81 s on 32 vCPUs (Intel Xeon).", "r²SCAN+U single point with independent-particle optics (64 atoms, 96 k-points, 48-point k-mesh for the optics, 421 bands, k·p interpolation between the k-points, spin-polarised): 4.4 min on 16 vCPUs (Intel Xeon).", "r²SCAN+U single point with independent-particle optics (64 atoms, 96 k-points, 1 k-point for the optics, 86 empty bands, spin-polarised): 3.4 min on 16 vCPUs (Intel Xeon).", "Together these used 2.8 vCPU-hours."]}}